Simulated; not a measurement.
{"formula": "Mg2Ni2Ga3", "space_group": "C2/m", "property": "orbital make-up of the electronic states", "method": {"name": "r²SCAN, with Löwdin's projections of the states", "program": "our DFT code", "known_error": "In our tests on 61 crystals, our DFT code and VASP agreed within 0.05 eV on a centre and 1 point on a share nine times in ten, but another choice of orbitals often changes a share by 10 to 60% of itself, and typically moves a centre by 0.1 eV, or by 0.3 for an early metal's d and 0.7 for a metal's p."}, "notes": ["Our DFT code projects the states on free atoms' orbitals, made orthogonal by Löwdin's method, and our own script averages over energy, so counts and shares are approximate.", "A shell's centre is the mean energy of the middle 80% of its filled states, over all its element's atoms, and its marks are the means around their 10% and 90% points. Its count includes its share of the bonds, so a formally empty shell has one too.", "Energies are from the Fermi level, and states are counted down to −12 eV, or −17 for Ga 4s and Ga 4p. A shell may have gaps between its marks, so its centre is a mean and needn't be a level. Weight in a distant band can pull a mark far out, and the centre too.", "Densities of states are of both spins, and are converged to about 5%, except beside narrow peaks and in dips. Those at the Fermi level are averaged over about 0.1 eV, so beside a steep edge they take in its tail.", "The rest of the states lies in shells that aren't named, such as most elements' outer s, or in no orbital, as between the atoms. Most metals' empty p shells aren't projected on, so their neighbours' counts and shares take in part of that weight."], "values": {"filled_shells": {"Ni 3d": {"electrons_per_atom": 9.0, "centre_eV": -2.11, "lower_mark_eV": -3.4, "upper_mark_eV": -1.2}, "Ga 4s": {"electrons_per_atom": 1.2, "centre_eV": -6.85, "lower_mark_eV": -10.0, "upper_mark_eV": -2.2}, "Ga 4p": {"electrons_per_atom": 2.7, "centre_eV": -3.68, "lower_mark_eV": -7.8, "upper_mark_eV": -0.8}}, "states_at_the_fermi_level_per_eV_per_atom": 0.28, "mean_states_per_eV_per_atom_in_ranges_from_the_fermi_level": {"−1.5 to 0 eV": 0.54, "−0.3 to 0 eV": 0.25, "0 to 0.3 eV": 0.28, "0 to 1.5 eV": 0.28}, "shares_at_the_fermi_level_percent": {"Ga 4p": 42, "Ni 3d": 30, "Ga 4s": 6, "the rest": 22}, "states_at_the_fermi_level_per_eV_per_atom_of_its_element": {"Ni 3d": 0.3, "Ga 4s": 0.037, "Ga 4p": 0.28}}, "structure": {"cell": {"a": 9.199, "b": 3.896, "c": 6.488, "beta": 113.66}, "sites": [["Mg", "4i", 0.3474, 0, 0.2095], ["Ni", "4i", 0.374, 0, 0.8012], ["Ga", "2a", 0, 0, 0], ["Ga", "4i", 0.1377, 0, 0.4529]], "relaxed_in": "r²SCAN", "starting_structure": "a calculated one from the Open Quantum Materials Database"}, "ground_state": {"method": "r²SCAN", "program": "our DFT code", "energy_above_hull_meV_per_atom": 0, "magnetic_order": "none"}, "notes_on_the_results": {"notes": ["Within 1.5 eV of the Fermi level the density of states, per eV and atom and averaged over about 0.1 eV, is highest (1.17) at the lower end of that range. Within 1.5 eV of the Fermi level it is lowest (0.23) at +0.50 eV."]}, "run_times": {"this_property": ["Our DFT code, r²SCAN single point with density of states (7 atoms, 600 k-points, 3,971-point k-mesh for the density of states): 32 s on 16 vCPUs (AMD EPYC)."]}}